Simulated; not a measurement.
{"formula": "Y2Pt3InAl4", "space_group": "P-4m2", "property": "electric field gradients and quadrupole couplings", "method": {"name": "r²SCAN", "program": "dft", "known_error": "These runs use's own PAW data, which differ from the ground state's."}, "notes": ["The gradients are for atoms at rest. Vzz is the tensor's principal value of largest size. A coupling is the size of eQVzz/h, for the isotope's tabulated quadrupole moment Q (Stone, IAEA, INDC(NDS)-0833, 2021). A site's number counts its element's sites in the structure's order.", "Spin–orbit coupling is left out, which can move the gradients at and beside Pt and In. In our tests it moved some heavy elements' by next to nothing, and Bi's in Bi₂Se₃ by over half.", "At Y, In, Al1, Al2 and Al3, a coarser mesh of k-points may change the gradient by up to a quarter, or by 0.04 × 10²¹ V/m² where it is small."], "caution": "Some of these results are doubtful; see the notes after them.", "structure": {"cell": {"a": 4.208, "c": 10.784}, "sites": [["Y", "2g", 0, 0.5, 0.261], ["Pt", "1a", 0, 0, 0], ["Pt", "2g", 0, 0.5, 0.6281], ["In", "1b", 0.5, 0.5, 0], ["Al", "1c", 0.5, 0.5, 0.5], ["Al", "1d", 0, 0, 0.5], ["Al", "2g", 0, 0.5, 0.8512]], "relaxed_in": "r²SCAN", "starting_structure": "a calculated one from the Alexandria database"}, "values": {"sites": {"Y": {"Vzz_1e21_V_per_m2": 5.64, "asymmetry": 0.08}, "Pt1": {"Vzz_1e21_V_per_m2": -12.7, "asymmetry": 0.0, "Vzz_axis": "along c"}, "Pt2": {"Vzz_1e21_V_per_m2": 4.17, "asymmetry": 0.97}, "In": {"Vzz_1e21_V_per_m2": -6.51, "asymmetry": 0.0, "isotope": "115In", "quadrupole_coupling_size_MHz": 121, "highest_NQR_line_MHz": 20.2}, "Al1": {"Vzz_1e21_V_per_m2": -0.04}, "Al2": {"Vzz_1e21_V_per_m2": 0.01}, "Al3": {"Vzz_1e21_V_per_m2": -1.31, "asymmetry": 0.74, "isotope": "27Al", "quadrupole_coupling_size_MHz": 4.66, "highest_NQR_line_MHz": 1.29}}}, "ground_state": {"method": "r²SCAN", "program": "dft", "energy_above_hull_meV_per_atom": 73, "magnetic_order": "none"}, "notes_on_the_results": {"notes": ["By Löwdin's projections in the DFT code, Pt1's d orbitals hold 9.06 electrons, and dxy + dx²−y² − (dxz + dyz)/2 − dz² is 0.00, with z along the axis of Vzz; Pt2's d orbitals hold 9.06 electrons, and dxy + dx²−y² − (dxz + dyz)/2 − dz² is +0.01, with z along the axis of Vzz. These counts move charge from anions to cations, so they compare only between sites with like neighbours, and to about 0.03 electron. A positive imbalance makes Vzz more positive, but uneven p orbitals, which aren't counted, often outweigh it.", "The gradient at Pt1 and Pt2 is what is left of large parts that cancel.", "We haven't compared a gradient at Pt1 and Pt2 with measurement, so the known error doesn't cover it.", "At Al1 the asymmetry comes out as 0.00, and 27Al's coupling and highest NQR line as 0.127 and 0.038 MHz. Only Vzz is given as a value, and it shows only that the gradient is near zero, since in a metal so small a one may be mostly the k-mesh's noise.", "At Al2 the asymmetry comes out as 0.00, and 27Al's coupling and highest NQR line as 0.028 and 0.008 MHz. Only Vzz is given as a value, and it shows only that the gradient is near zero, since in a metal so small a one may be mostly the k-mesh's noise.", "Where the asymmetry is near 1, Vzz's sign and axis say little."]}, "run_times": {"this_property": ["r²SCAN single point with electric field gradients (10 atoms, 2,000 k-points): 1.8 min on 4 vCPUs (Intel Xeon).", "r²SCAN single point with electric field gradients on a coarser k-mesh as a check (10 atoms, 968 k-points): 68 s on 4 vCPUs (Intel Xeon).", "r²SCAN single point (10 atoms, 432 k-points): 34 s on 4 vCPUs (AMD EPYC).", "Together these used 14 vCPU-minutes."]}}